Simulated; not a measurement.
{"formula": "MoTeS", "space_group": "R3m", "property": "orbital make-up of the electronic states", "method": {"name": "r²SCAN+rVV10, with Löwdin's projections of the states", "program": "our DFT code", "known_error": "In our tests on 61 crystals, our DFT code and VASP agreed within 0.05 eV on a centre and 1 point on a share nine times in ten, but another choice of orbitals often changes a share by 10 to 60% of itself, and typically moves a centre by 0.1 eV, or by 0.3 for an early metal's d and 0.7 for a metal's p."}, "notes": ["Our DFT code projects the states on free atoms' orbitals, made orthogonal by Löwdin's method, and our own script averages over energy, so counts and shares are approximate.", "A shell's centre is the mean energy of the middle 80% of its filled states, over all its element's atoms, and its marks are the means around their 10% and 90% points. Its count includes its share of the bonds, so a formally empty shell has one too.", "Energies are from the valence-band top, and states are counted down to −17 eV. A shell may have gaps between its marks, so its centre is a mean and needn't be a level. Weight in a distant band can pull a mark far out, and the centre too.", "The shares of the highest filled and the lowest empty state are means over any states that are degenerate with them. Those within 0.3 eV can differ, since a flatter band nearby can outweigh that state.", "The rest of the states lies in shells that aren't named, such as most elements' outer s, or in no orbital, as between the atoms. Most metals' empty p shells aren't projected on, so their neighbours' counts and shares take in part of that weight.", "These states are calculated without spin–orbit coupling, which would split Te 5p.", "The remaining notes are on the crystal's structure and ground state.", "Without spin–orbit coupling, a narrow gap in r²SCAN+rVV10 of a compound of Sb, Te, Hg or Tl can be too wide as well as too narrow."], "structure": {"cell": {"a": 3.356, "c": 19.789}, "sites": [["Mo", "3a", 0, 0, 0], ["Te", "3a", 0, 0, 0.2377], ["S", "3a", 0, 0, 0.4073]], "relaxed_in": "r²SCAN+rVV10", "starting_structure": "a calculated one from the Open Quantum Materials Database"}, "values": {"filled_shells": {"Mo 4d": {"electrons_per_atom": 5.3, "centre_eV": -3.12, "lower_mark_eV": null, "upper_mark_eV": -1.0}, "Te 5s": {"electrons_per_atom": 1.8, "centre_eV": -11.8, "lower_mark_eV": -13.4, "upper_mark_eV": -6.4}, "Te 5p": {"electrons_per_atom": 4.0, "centre_eV": -3.72, "lower_mark_eV": -6.5, "upper_mark_eV": -1.5}, "S 3p": {"electrons_per_atom": 4.4, "centre_eV": -3.95, "lower_mark_eV": -5.8, "upper_mark_eV": -1.5}}, "shares_within_0.3_eV_of_the_valence_band_top_percent": {"Mo 4d": 55, "S 3p": 34, "Te 5p": 4, "Te 5s": 3, "the rest": 4}, "shares_within_0.3_eV_of_the_conduction_band_bottom_percent": {"Mo 4d": 68, "Te 5p": 17, "S 3p": 7, "Te 5s": 2, "the rest": 6}, "shares_of_the_highest_filled_state_percent": {"Mo 4d": 61, "S 3p": 30, "Te 5s": 3, "Te 5p": 3, "the rest": 3}, "shares_of_the_lowest_empty_state_percent": {"Mo 4d": 59, "Te 5p": 23, "S 3p": 9, "Te 5s": 3, "the rest": 6}}, "ground_state": {"method": "r²SCAN+rVV10", "program": "our DFT code", "energy_above_hull_meV_per_atom": 59, "magnetic_order": "none"}, "notes_on_the_results": {"notes": ["Part of Mo 4d lies far down, among the s bands, which pull its lower mark down to −7.5 eV, so that isn't given as a value."]}, "run_times": {"this_property": ["Our DFT code, r²SCAN+rVV10 single point with density of states (3 atoms, 10×10×10 k-mesh, 19×19×19 k-mesh for the density of states): 13 s on 16 vCPUs (AMD EPYC)."]}}